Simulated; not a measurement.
{"series": "Ti adatoms on faces of Ru", "what_changes": "the face", "about": "These values are gathered from the members' own records, and the series may have further members that aren't given here. A pair of members is compared in the methods that have both. The methods disagree on it if two put it in opposite orders, each by more than any stated margin, and it's otherwise too close to tell if one is within that margin. Signs are counted likewise. A percentage is null where the mean size is within the margin. Agreement between methods doesn't show that they're right.", "quantities": [{"quantity": "barrier for hopping, in the easiest direction, in eV", "methods_and_checks": ["Plane-wave PAW in the DFT code. Sites and paths were searched on a learned potential that was corrected to each member's first method, and were converged in every semilocal one, while any hybrid's values are single points. A barrier for hopping is the highest saddle on the lowest route that was found from the adatom's lowest site to a copy of it, less that site's energy. On flat faces, mostly of metals, r²SCAN+rVV10's barriers have a median error of 26% against 87 measurements, which misses our mark of 20%."], "members": [{"member": "Ru(0001)", "note": "Its own record lists a doubt.", "r²SCAN+rVV10": 0.396, "PBEsol": 0.385, "RPBE": 0.358}, {"member": "Ru(10-10)", "note": "Its own record lists a doubt.", "PBEsol": 0.1, "r²SCAN+rVV10": 0.121, "RPBE": 0.097}], "agreement": {"margin": 0.02, "all methods": {"on_each_member's_sign": {"agree": 2, "disagree": 0}, "on_each_pair's_order": {"agree": 1, "disagree": 0}}, "PBEsol against r²SCAN+rVV10": {"on_each_member's_sign": {"agree": 2, "disagree": 0}, "on_each_pair's_order": {"agree": 1, "disagree": 0}, "mean_difference": -0.016, "mean_absolute_difference_as_percent_of_the_mean_size": 6.2, "mean_absolute_difference_in_changes_between_members_as_percent_of_their_mean_size": 3.6}, "RPBE against r²SCAN+rVV10": {"on_each_member's_sign": {"agree": 2, "disagree": 0}, "on_each_pair's_order": {"agree": 1, "disagree": 0}, "mean_difference": -0.031, "mean_absolute_difference_as_percent_of_the_mean_size": 12.0, "mean_absolute_difference_in_changes_between_members_as_percent_of_their_mean_size": 5.1}}}, {"quantity": "adsorption energy, in eV", "methods_and_checks": ["Plane-wave PAW in the DFT code. Sites and paths were searched on a learned potential that was corrected to each member's first method, and were converged in every semilocal one, while any hybrid's values are single points. An adsorption energy is from the clean slab and the free atom, and is negative where the atom binds. Against 26 measured adsorption energies of metal atoms, nearly all on metals, r²SCAN+rVV10's median error is 26% (0.53 eV; always guessing the measured median gives 15%), and it binds too strongly in 21. That misses our mark of 10%."], "members": [{"member": "Ru(0001)", "note": "Its own record lists a doubt.", "r²SCAN+rVV10": -5.879, "PBEsol": -6.739, "RPBE": -5.608}, {"member": "Ru(10-10)", "note": "Its own record lists a doubt.", "PBEsol": -6.953, "r²SCAN+rVV10": -6.055, "RPBE": -5.788}], "agreement": {"margin": 0.02, "all methods": {"on_each_member's_sign": {"agree": 2, "disagree": 0}, "on_each_pair's_order": {"agree": 1, "disagree": 0}}, "PBEsol against r²SCAN+rVV10": {"on_each_member's_sign": {"agree": 2, "disagree": 0}, "on_each_pair's_order": {"agree": 1, "disagree": 0}, "mean_difference": -0.879, "mean_absolute_difference_as_percent_of_the_mean_size": 14.7, "mean_absolute_difference_in_changes_between_members_as_percent_of_their_mean_size": 21.6}, "RPBE against r²SCAN+rVV10": {"on_each_member's_sign": {"agree": 2, "disagree": 0}, "on_each_pair's_order": {"agree": 1, "disagree": 0}, "mean_difference": 0.269, "mean_absolute_difference_as_percent_of_the_mean_size": 4.5, "mean_absolute_difference_in_changes_between_members_as_percent_of_their_mean_size": 2.3}}}]}